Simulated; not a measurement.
{"formula": "K3AgNi2F9", "space_group": "C2/m", "property": "altermagnetism and spin splitting", "method": {"name": "r²SCAN+U (U = 2.4 eV on Ni)", "program": "dft", "known_error": "Its classing of a given order agreed with a second analysis for all 137 antiferromagnets in our tests, so it is as sure as the calculated order and structure."}, "notes": ["In the calculated order, spins are opposed in all of the Ni–Ni pairs at 4.01 Å and in none at 4.06 Å. The real crystal's pattern can be another.", "The remaining notes are on the crystal's structure and ground state.", "r²SCAN+U can choose the wrong magnetic order, or give one to a crystal that really has none."], "caution": "The crystal's structure or ground state is in some doubt; see the notes after the results.", "structure": {"cell": {"a": 10.157, "b": 5.735, "c": 7.197, "beta": 92.58}, "sites": [["K", "2a", 0, 0, 0], ["K", "4i", 0.3283, 0, 0.672], ["Ag", "2c", 0, 0, 0.5], ["Ni", "4i", 0.3382, 0, 0.1554], ["F", "2b", 0, 0.5, 0], ["F", "4e", 0.25, 0.25, 0], ["F", "4i", 0.1931, 0, 0.3229], ["F", "8j", 0.0732, 0.2575, 0.6872]], "relaxed_in": "r²SCAN+U (U = 2.4 eV on Ni)", "starting_structure": "a calculated one from the Alexandria database"}, "values": {"is_altermagnet": false, "largest_spin_moment_within_a_sphere_μB": 1.68}, "ground_state": {"method": "r²SCAN+U", "program": "dft", "energy_above_hull_meV_per_atom": 15, "magnetic_order": "antiferromagnetic"}, "notes_on_the_results": {"notes": ["It isn't an altermagnet, since a translation takes one spin's atoms to the other's, which makes the two spins' bands the same at every k-point. None of the orders that were searched is one.", "The remaining notes are on the crystal's structure and ground state.", "The crystal's relaxation began in space group P-3m1 with 15 atoms in the primitive cell, and didn't keep that symmetry.", "Against the structure on which the magnetic orders were first compared, the lowest one's relaxation strains the crystal by up to 3.0% and shifts atoms by up to 0.18 Å.", "The crystal has moments on Ag, which has no U, and in our tests on such compounds the gap in r²SCAN+U was typically a third of HSE06's."]}}